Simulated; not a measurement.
{"formula": "NH4NaPO3F·H2O", "space_group": "Pc", "property": "Pockels effect", "method": {"name": "r²SCAN perturbation theory for χ⁽²⁾, the Raman tensors and the Born charges, and r²SCAN+rVV10 finite displacements for the vibrations at Γ, in a clamped cell at 0 K and at low optical frequency", "program": "The DFT code, with our own scripts for combining those by Veithen, Gonze and Ghosez's formula", "known_error": "In our tests on ten bulk crystals with gaps over 1.5 eV in r²SCAN, a main entry was typically 16% from the measured one and 0.6 to 1.3 times it, but three or four times off against films of AlN and GaN, and other entries were rougher."}, "notes": ["r is in Voigt's notation, with x along a, y along b and z normal to both. Symmetry gives the entries that aren't listed, and all change sign in the inverted crystal.", "Each largest value is over all polarisations of the light and directions of the field. The field's sense, which isn't given, is the one that makes r positive, and its parts' signs follow that.", "A field E changes the refractive index n by −n³rE/2.", "The groups that contain hydrogen are held in one orientation here. In a real crystal such groups often turn or are disordered, which can average their share of the effect away.", "The electrons' and the ions' parts are given for the six largest entries only.", "The remaining notes are on the crystal's structure and ground state.", "The gap in r²SCAN+rVV10 is typically 20 to 30% too narrow, by our tests."], "structure": {"cell": {"a": 4.842, "b": 8.878, "c": 7.623, "beta": 128.04}, "sites": [["Na", "2a", 0, 0.0394, 0], ["P", "2a", 0.3959, 0.2195, 0.5108], ["O", "2a", 0.067, 0.1735, 0.2853], ["O", "2a", 0.3378, 0.2222, 0.9889], ["O", "2a", 0.4387, 0.3883, 0.5517], ["O", "2a", 0.471, 0.128, 0.7024], ["N", "2a", 0.8935, 0.4476, 0.0109], ["H", "2a", -0.0213, 0.3527, 0.1092], ["H", "2a", 0.1039, 0.494, 0.5415], ["H", "2a", 0.3513, 0.1976, 0.8692], ["H", "2a", 0.5797, 0.2092, 0.1217], ["H", "2a", 0.7329, 0.4155, 0.8447], ["H", "2a", 0.7461, 0.4863, 0.5376], ["F", "2a", 0.7088, 0.1771, 0.5]], "relaxed_in": "r²SCAN+rVV10", "starting_structure": "a measured one from the Crystallography Open Database"}, "values": {"largest_r_pm_per_V": 1.4, "largest_n3r_pm_per_V": 4.65, "largest_n3r_over_the_permittivity_along_the_field_pm_per_V": 0.8, "of_the_largest_r": {"light_polarised": "at θ = 21° from z and φ = 0° from x", "field": "at θ = 49° from z and φ = 180° from x", "electrons_part_pm_per_V": 0.25, "ions_part_pm_per_V": 1.14, "clamped_permittivity_along_the_field": 5.83, "vibrations_that_give_most": [{"frequency_cm-1": 230, "part_pm_per_V": 0.38, "kinetic_energy": "38% on N, 34% on O, 14% on Na and 11% on H"}]}, "of_the_largest_n3r_over_the_permittivity": {"light_polarised": "at θ = 31° from z and φ = 0° from x", "field": "at θ = 66° from z and φ = 180° from x", "refractive_index": 1.487, "r_pm_per_V": 1.38, "electrons_part_pm_per_V": 0.27, "ions_part_pm_per_V": 1.11, "clamped_permittivity_along_the_field": 5.67}, "r_pm_per_V": {"r42": -1.21, "r33": 1.13, "r23": -1.12, "r11": -0.92, "r31": -0.74, "r21": 0.49, "r51": -0.43, "r53": -0.1, "r13": 0.05, "r62": 0.0}, "electrons_parts_pm_per_V": {"r42": -0.25, "r33": 0.31, "r23": -0.26, "r11": -0.55, "r31": -0.05, "r21": 0.02}, "ions_parts_pm_per_V": {"r42": -0.96, "r33": 0.82, "r23": -0.86, "r11": -0.36, "r31": -0.7, "r21": 0.47}, "refractive_indices_for_light_polarised": {"at θ = 86° from z and φ = 0° from x": 1.469, "along b": 1.471, "at θ = 4° from z and φ = 180° from x": 1.497}}, "ground_state": {"method": "r²SCAN+rVV10", "program": "dft", "energy_above_hull_meV_per_atom": 18, "magnetic_order": "none"}, "notes_on_the_results": {"notes": ["The electrons' response keeps r²SCAN's own gap, which is about 5.7 eV on its k-mesh, though a mesh can miss the band edges. The cell is clamped, as above its acoustic resonances, so the part that a piezoelectric strain adds is left out.", "The product n³r is largest for about the same light and field as r."]}, "run_times": {"this_property": ["r²SCAN DFPT Raman tensors and χ⁽²⁾ with their ground state (28 atoms, 16 k-points, 45-point k-mesh for the density and further k-points of its own for the field's response): 41 s on 16 vCPUs (AMD EPYC).", "r²SCAN+rVV10 finite-difference Γ-point phonons with their ground state (28 atoms, 36 k-points): 3.8 min on 16 vCPUs (AMD EPYC).", "r²SCAN DFPT permittivity and Born charges with their ground state (28 atoms, 36 k-points, further k-points of its own for the field's response): 19 s on 16 vCPUs (AMD EPYC).", "Together these used 77 vCPU-minutes."]}}